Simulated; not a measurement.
{"formula": "LiNbO3", "space_group": "R3c", "property": "a dopant's or impurity's charge states, levels and formation energy", "of": {"defect": "interstitial Mg"}, "series": ["Guests between the atoms in LiNbO3 (R3c)", "Mg between the atoms in different crystals"], "results": {"r²SCAN": {"method": {"name": "r²SCAN supercell at one k-point, searched from several starting structures in PBEsol, corrected for its size, and set against HSE06's band edges, with the energies of the states that are stable or nearly so from a larger supercell of 190 atoms", "program": "VASP 6.6.1 for the supercells and the alignment of the band edges, and our DFT code for the host's permittivities, gap in HSE06 and competing phases, with our own scripts for the search, the relaxations and the size correction", "known_error": "As it's run here, against 10 measured levels of interstitials (all in Si or Ge), this method was 0.08 eV off on average, or 7% of the gap (18% at worst), where guessing mid-gap is 27% off. Any that it didn't find in the gap (2) count as at its edge. That passed our mark. The tests of the method as it's run here weren't blind: the calculation, and our rules for which values count, were refined after results on those cases had been seen, though nothing was fitted to them. Formation energies were checked only for 8 interstitial 3d metals in Si, and were 0.43 eV (16%) from measured ones on average, and mostly too low.", "formation_energies": "They are VASP's, all raised by 0.03 eV, which is our DFT code's difference from it on single points at a charge of +2, each with its own elements. That is because VASP's PAW files here are lighter."}, "values": {"host_band_gap_in_HSE06_eV": 5.03, "stable_charges": [2, 1, 0], "further_charges_may_be_stable": true, "transition_levels": [{"charges": "+2/+1", "rests_on": "the carrier's orbital in the distorted cell without it, which avoids self-interaction", "above_valence_band_eV": 4.41, "below_conduction_band_eV": 0.62, "kind": "electron localised at the defect"}, {"charges": "+1/0", "above_valence_band_eV": null, "below_conduction_band_eV": null}], "formation_energy_with_fermi_level_at_valence_band_top_eV": {"+2": -6.97, "+1": -2.56, "0": null}, "formation_energy_with_fermi_level_in_mid_gap_eV": -1.94, "growth_for_these_energies": {"favours_the_defect": "most", "chemical_potentials_from_elements_at_0_K_eV": {"Mg": -2.47}, "in_equilibrium_with": ["solid LiNbO₂ from the Materials Project", "solid Li₃NbO₄ from the Materials Project", "solid Mg₄Nb₂O₉ from the Materials Project"]}, "unpaired_electrons": {"+2": 0, "+1": 1}, "capture_of_a_carrier": {"charge_before": 1, "captures": "hole", "zero_phonon_line_eV": 4.41, "relaxation_energy_eV": 0.67, "mean_phonon_energy_meV": 81, "huang_rhys_factor": 8.3, "classical_barrier_to_nonradiative_capture_eV": 5.19, "emission_peak_if_radiative_eV": 3.73, "emission_width_at_300_K_eV": 0.57}}, "bader_charges": {"method": "Bader's partition of r²SCAN's density in our DFT code, on VASP's structures and spins, in units of e. They are usually much smaller than formal charges.", "by_the_cell's_charge": {"+2": {"guest": 1.76, "nearest_neighbours": [{"element": "O", "count": 6, "mean_charge": -1.33, "in_the_perfect_crystal": -1.26}]}}}, "second_code": {"method": "Our DFT code repeated the stable states in r²SCAN as single points on VASP's structures and spins, with its own PAW files and its own energies of the elements. It then searched each for a lower electronic state, with the spin free and the atoms held. The structures, the band edges, any change in a larger supercell and any hydrogen-like estimate are taken from the first calculation, so those aren't checked. For a localised carrier only the closed shell at its structure was repeated, since its energy is taken from that.", "levels_above_valence_band": {"(+2/+1)": {"VASP_eV": 4.41, "dft_eV": 4.5, "difference_as_percent_of_the_gap": 1.9}}, "formation_energy_from_the_elements_in_mid_gap": {"VASP_eV": -4.44, "dft_eV": -4.41, "difference_as_percent": 0.7}, "search_by_charge": {"+2": "It found no state more than 0.05 eV lower."}}}, "HSE06": {"method": {"name": "HSE06 supercell at one k-point, with the atoms relaxed from where r²SCAN left them after a search in PBEsol, and corrected for its size, with r²SCAN's changes of energy in a larger supercell of 190 atoms", "program": "Our DFT code, after the semilocal runs in VASP 6.6.1, with our own scripts for the search, the relaxations and the size correction", "known_error": "As it's run here, against 9 measured levels of interstitials (all in Si or Ge), this method was 0.13 eV off on average, or 12% of the gap (28% at worst), where guessing mid-gap is 26% off. Any that it didn't find in the gap (2) count as at its edge. That missed our pass mark, since it lacked over a fifth of the levels. It gave no value for 1 more. The tests of the method as it's run here weren't blind: the calculation, and our rules for which values count, were refined after results on those cases had been seen, though nothing was fitted to them."}, "values": {"host_band_gap_eV": 5.13, "stable_charges": [2, 1, 0], "further_charges_may_be_stable": true, "transition_levels": [{"charges": "+2/+1", "above_valence_band_eV": 4.6, "below_conduction_band_eV": 0.53}, {"charges": "+1/0", "above_valence_band_eV": null, "below_conduction_band_eV": null}], "capture_of_a_carrier": {"charge_before": 1, "captures": "hole", "zero_phonon_line_eV": 4.6, "relaxation_energy_eV": 0.81, "mean_phonon_energy_meV": 84, "huang_rhys_factor": 9.6, "classical_barrier_to_nonradiative_capture_eV": 4.43, "emission_peak_if_radiative_eV": 3.79, "emission_width_at_300_K_eV": 0.64}}}, "DD-RSH-CAM": {"method": {"name": "DD-RSH-CAM supercell at one k-point, with the atoms relaxed from where r²SCAN left them after a search in PBEsol, and corrected for its size, with r²SCAN's changes of energy in a larger supercell of 190 atoms", "program": "Our DFT code, after the semilocal runs in VASP 6.6.1, with our own scripts for the search, the relaxations and the size correction", "known_error": "As it's run here, against 9 measured levels of interstitials (all in Si or Ge), this method was 0.23 eV off on average, or 20% of the gap (54% at worst), and mostly too high, where guessing mid-gap is 26% off. Any that it didn't find in the gap (2) count as at its edge. That missed our pass mark, since it lacked over a fifth of the levels. It gave no value for 1 more. The tests of the method as it's run here weren't blind: the calculation, and our rules for which values count, were refined after results on those cases had been seen, though nothing was fitted to them."}, "values": {"host_band_gap_eV": 6.19, "stable_charges": [2, 1, 0], "further_charges_may_be_stable": true, "transition_levels": [{"charges": "+2/+1", "above_valence_band_eV": 5.25, "below_conduction_band_eV": 0.94}, {"charges": "+1/0", "above_valence_band_eV": null, "below_conduction_band_eV": null}], "capture_of_a_carrier": {"charge_before": 1, "captures": "hole", "zero_phonon_line_eV": 5.25, "relaxation_energy_eV": 1.03, "mean_phonon_energy_meV": 88, "huang_rhys_factor": 11.7, "classical_barrier_to_nonradiative_capture_eV": 4.34, "emission_peak_if_radiative_eV": 4.22, "emission_width_at_300_K_eV": 0.73}}}}, "agreement": "The functionals r²SCAN, HSE06 and DD-RSH-CAM agree that this defect can turn positive (a donor level), and that it is stable at a charge of +2, +1 and 0. A level counts here however deep it is, and needn't dope the crystal. Further charges may be stable in each. The one level that can be compared is (+2/+1): r²SCAN, HSE06 and DD-RSH-CAM put it 88%, 90% and 85% of the way up their gaps, and differ by 5% of the gap. Levels that aren't settled in r²SCAN, HSE06 and DD-RSH-CAM are left out of this comparison, and may differ more. These results aren't independent: the hybrids start from r²SCAN's structures and spins, or from each other's, and try no other charge, and r²SCAN takes HSE06's band edges.", "formation_energy_from_the_elements_in_mid_gap": {"about": "The guest comes from its element at 0 K, and any atom that it replaces returns to its own, so no compound limits their chemical potentials. The Fermi level is in the middle of HSE06's gap, and each method has its own lowest charge there. The elements have r²SCAN's structures and magnetic orders in each method, but for weak moments and moves worth under 0.05 eV, and any change that r²SCAN found in a larger supercell is added in each. Unless it's noted otherwise, the r²SCAN and rev-vdW-DF2 values are VASP's, shifted by our DFT code's difference from it on single points in r²SCAN. The HSE06 value comes from the same code and supercells as its levels, with no dispersion forces. The rev-vdW-DF2 value comes from single points in VASP on r²SCAN's structures and spins, at each charge within 0.5 eV of the lowest in r²SCAN. HSE06's and rev-vdW-DF2's formation energies haven't been checked against measurements.", "r²SCAN": {"program": "VASP, shifted towards our DFT code", "charge": 2, "energy_eV": -4.41}, "HSE06": {"program": "our DFT code", "charge": 2, "energy_eV": -4.23, "by_charge_with_fermi_level_at_valence_band_top_eV": {"+2": -9.36, "+1": -4.76}}, "rev-vdW-DF2": {"program": "VASP, shifted towards our DFT code", "charge": 2, "energy_eV": -4.11}, "agreement": {"on_the_sign": "they agree", "spread_eV": 0.3, "spread_as_percent_of_the_mean_size": 7}}, "explaining_quantities": {"about": "These are for the first supercell, and the charges that came out stable, except those whose energy is only an estimate. Each functional relaxes from the last one's structure, and stops once it's predicted to gain under 8 meV more (16 in r²SCAN, after its first step), so distances may be a few hundredths of an Å off its own minimum, or still the last one's. One k-point can split bonds that should be equal, by as much as 6% for a soft centre in a narrow gap, and so a splitting of that size doesn't show a real distortion. A guest's move off its site may be false too. Orbitals are Kohn–Sham ones at the supercell's one k-point, which misses the band edges, and count from that functional's own valence-band top with no correction for the cell's charge, so they aren't transition levels. The nearest atoms needn't all be bonded.", "host_band_edges_on_r²SCAN's_structure_with_the_mean_potentials_aligned": {"r²SCAN": {"valence_band_top_eV": 0.0, "conduction_band_bottom_eV": 3.94}, "HSE06": {"valence_band_top_eV": -0.71, "conduction_band_bottom_eV": 4.32}}, "host_static_permittivity_in_r²SCAN_principal_values": [24.3, 39.6, 39.6], "r²SCAN": {"moments_and_shares": "within VASP's atomic spheres", "by_charge": {"+2": {"nearest_atoms_Å": {"O": [2.01, 2.01, 2.03, 2.14, 2.15, 2.18]}, "largest_move_of_a_host_atom_Å": 3.04, "the_cell's_moment_μB": 0, "highest_filled_orbital": {"eV": -0.08, "percent_on_the_guest": 0}, "lowest_empty_orbital": {"eV": 3.78, "percent_on_the_guest": 0}}, "+1": {"nearest_atoms_Å": {"O": [2.01, 2.02, 2.03, 2.09, 2.15, 2.18]}, "largest_move_of_a_host_atom_Å": 3.05, "percent_of_the_trapped_carrier_on_the_guest": 0}}}, "HSE06": {"moments_and_shares": "Hirshfeld's and Voronoi's, in our DFT code", "by_charge": {"+2": {"nearest_atoms_Å": {"O": [2.04, 2.04, 2.06, 2.14, 2.16, 2.18]}, "largest_move_of_a_host_atom_Å": 3.05, "the_cell's_moment_μB": 0, "highest_filled_orbital": {"eV": -0.07, "percent_on_the_guest": 0}, "lowest_empty_orbital": {"eV": 5.09, "percent_on_the_guest": 0}}, "+1": {"nearest_atoms_Å": {"O": [2.04, 2.05, 2.06, 2.1, 2.15, 2.19]}, "largest_move_of_a_host_atom_Å": 3.05, "the_cell's_moment_μB": 1, "moment_on_the_guest_μB": 0.0, "highest_filled_orbital": {"eV": 4.05, "percent_on_the_guest": 0}, "lowest_empty_orbital": {"eV": 5.09, "percent_on_the_guest": 0}}}}, "DD-RSH-CAM": {"moments_and_shares": "Hirshfeld's and Voronoi's, in our DFT code", "by_charge": {"+2": {"nearest_atoms_Å": {"O": [2.04, 2.04, 2.06, 2.13, 2.14, 2.16]}, "largest_move_of_a_host_atom_Å": 3.05, "the_cell's_moment_μB": 0, "highest_filled_orbital": {"eV": -0.06, "percent_on_the_guest": 0}, "lowest_empty_orbital": {"eV": 6.17, "percent_on_the_guest": 0}}, "+1": {"nearest_atoms_Å": {"O": [2.05, 2.06, 2.07, 2.09, 2.14, 2.18]}, "largest_move_of_a_host_atom_Å": 3.06, "the_cell's_moment_μB": 1, "moment_on_the_guest_μB": 0.0, "highest_filled_orbital": {"eV": 4.08, "percent_on_the_guest": 0}, "lowest_empty_orbital": {"eV": 6.16, "percent_on_the_guest": 0}}}}}, "structure": {"host": {"relaxed_in": "r²SCAN", "relaxed_by": "our DFT code", "cell": {"a": 5.138, "c": 13.884}, "sites": [["Li", "6a", 0, 0, 0], ["Nb", "6a", 0, 0, 0.2181], ["O", "18b", 0.0448, 0.3435, 0.2812]], "starting_structure": "a measured one from the Crystallography Open Database"}, "defect_in_r²SCAN": {"supercell_vectors_Å": [[-5.138, -8.899, 0.0], [-10.275, 0.0, 0.0], [-5.138, -2.966, -9.256]], "the_16_nearest_atoms_from_the_guest_by_charge_Å": {"+2": [["O", 0.86, -1.65, -0.77], ["O", -1.87, 0.01, -0.76], ["O", 0.93, 1.64, -0.76], ["O", 1.53, 0.14, 1.49], ["O", -0.67, -1.41, 1.49], ["O", -0.87, 1.34, 1.48], ["Nb", -0.01, 0.0, 3.01], ["Li", -0.02, 2.95, 0.64], ["Nb", 2.6, 1.51, 0.66], ["Nb", 0.0, -3.02, 0.67], ["Nb", -2.65, 1.49, 0.65], ["O", -1.62, 2.74, -0.77], ["O", 3.21, 0.05, -0.75], ["O", -1.58, -2.87, -0.77], ["Nb", 2.57, -1.5, -1.64], ["Nb", -2.58, -1.53, -1.65]], "+1": [["O", 0.83, -1.65, -0.81], ["O", -1.87, 0.01, -0.77], ["O", 0.92, 1.63, -0.78], ["O", 1.45, 0.13, 1.5], ["O", -0.68, -1.42, 1.45], ["O", -0.9, 1.35, 1.46], ["Nb", 0.02, -0.01, 2.97], ["Li", -0.02, 2.95, 0.62], ["Nb", 2.63, 1.52, 0.59], ["Nb", -0.01, -3.04, 0.65], ["Nb", -2.67, 1.48, 0.63], ["O", 3.19, 0.0, -0.76], ["O", -1.63, 2.74, -0.79], ["O", -1.61, -2.88, -0.78], ["Nb", 2.56, -1.53, -1.68], ["Nb", -2.58, -1.53, -1.67]]}}}, "notes": {"on all the methods": ["Charges from +2 to 0 were calculated, in a supercell of 80 atoms whose images lie 10.3 Å apart. There, at one mean-value k-point, away from Γ, VASP relaxed 37 defect structures with PBEsol, and then, with r²SCAN, the best at each charge that the defect held. A relaxation stops, often at its first step in the second functional, once it is predicted to gain under 4 meV more in the first or 8 meV in the second (16 after its first step), and that gain is counted. One that runs out of steps may have up to 50 meV left. The size correction (after Kumagai and Oba) uses a static permittivity of 24 to 40 by axis. Of the structures in PBEsol, 24 began from random places, at charges of +2 and +1. Where PBEsol left other forms near the best there, the lowest few were relaxed in r²SCAN too. That stage, with its finds carried to nearby charges, lowered the first supercell's own state by 0.63 eV at +2 and 0.48 eV at +1.", "Only its likeliest places and some random ones were calculated, so a lower one may have been missed.", "A guest that takes a host atom's site, and leaves that atom between the others, can count as this defect too, but the search often misses such forms. The values aren't compared with those of the two as separate defects, which may cost less.", "At a charge of +2 and +1 it has in effect taken one Li's site in the first supercell, so the atom without a site is the host's.", "Only the nearest neighbours are listed, so longer bonds may be left out.", "Every value leaves out spin–orbit coupling, which in r²SCAN narrows the host's gap by 0.04 eV (1%).", "The host was relaxed with its symmetry kept. On a coarser k-mesh that both codes took, VASP's gap with the supercell's PAW files differs from our DFT code's in HSE06 by −0.108 eV (−2.2%), and in DD-RSH-CAM by −0.125 eV (−2.1%). The conduction-band bottom is set by our DFT code's gap, so depths below it from VASP's cells would change by as much against VASP's own.", "DD-RSH-CAM's share of exact exchange comes from the electronic permittivity in r²SCAN, and wasn't made self-consistent. Fitted to the screening in the random-phase approximation on r²SCAN's bands, its inverse range is 1.40 Å⁻¹.", "The search can still miss a lower structure. In 91 settled defects of a random sample, twelve further random starting structures at each charge that they held lowered the least energy at some Fermi level by over 0.1 eV in 11, in r²SCAN's first supercell. The median of those falls was 0.4 eV (17% of the gap), and the largest 1.9 eV. Counting unstable charges too, 27 of 424 states fell by over 0.1 eV. This record's values include no such further random structures.", "At a charge of +1, the stage with random starts replaced the search's earlier state, for a gain of under 0.5 eV. That earlier state didn't go on to any larger supercell or hybrid, where it could be the lower. ", "To scale any error here, 0.1 eV is 2% of this crystal's gap in HSE06. The tests and other runs of ours that the methods' notes cite mostly used earlier builds of the programs."], "on r²SCAN": ["Aligned by the mean electrostatic potential, HSE06's valence-band top lies 0.71 eV below r²SCAN's, and its conduction-band bottom 0.38 eV above r²SCAN's, whose gap is 3.94 eV with the supercell's settings. Unless it is said below, a deep level stays put while those edges move, so its depth changes by that edge's shift.", "With r²SCAN, VASP also relaxed the states that are stable or nearly so in a larger supercell, of 190 atoms whose images lie 13.7 Å apart, and corrected them likewise. That changed their energies by +0.05 eV at +2 and +0.04 eV at +1 with the electron trapped. The results include those changes, while the structures are the first cell's. Any other charge takes the change of the nearest one that was repeated without a trapped carrier. Counting from the valence-band top, the first cell alone gave (+2/+1) at 4.42 eV; (+1/0) not settled.", "At the level (+2/+1) the electron is localised on a single Nb (one with 6 O neighbours). Its energy is taken from the orbital that it fills, in the distorted cell with that orbital empty, since r²SCAN would spread it out, and moves with the conduction-band bottom from r²SCAN to HSE06. The level (+1/0) isn't given: a further electron may well be held like the one before it, but this method can't show how deeply. It isn't known whether the defect can turn negative.", "At a charge of +2, it has 6 O at 2.01 to 2.18 Å, and one Li atom has moved 3.0 Å away from it. At a charge of +1 the defect has the localised electron. 50% of its orbital is on one Nb, with 20% in all on two more Nb nearby. The first Nb's 6 bonds to O, of 1.88 to 2.19 Å, change by between −0.03 and +0.10 Å.", "From its element at 0 K, whatever else that would form, it costs 2.47 eV less.", "At a charge of +1 the defect can capture a hole from the valence-band top, which frees 4.41 eV. The atoms then move, by 1.4 amu^½ Å in mass-weighted distance, and give 0.67 eV to phonons, so the emission peaks at 3.73 eV. That relaxation includes its change of +0.08 eV from the first supercell to the larger one in r²SCAN. Of the first supercell's 0.59 eV, 0.30 eV is the correction for the cell's size, mostly for the ions' polarisation beyond it. The motion and its forces are only those within the cell. By the forces that set off that motion, the phonons' mean energy is 81 meV, and so the Huang–Rhys factor is 8.3. That makes the band 0.55 eV wide at half its height in the cold, and 0.57 eV at 300 K. The two states' parabolas cross 5.2 eV up, which is the classical barrier to capture without light. Any error in HSE06's gap passes into these energies. Stiff modes rule the phonons' mean energy, so the Huang–Rhys factor is a lower bound. The hole is taken from its band's edge, though by this method it first traps itself in this crystal, by 0.74 eV, which would lower the zero-phonon line by as much. In our tests of an earlier version of this method in GaN, emission peaks were 0.15 to 0.9 eV too low, or 4 to 26% of its gap.", "By this method an electron also traps itself in the perfect crystal, by 0.37 eV, so no more than the rest of its depth binds it to the defect.", "These numbers aren't settled, and are only for information. With the Fermi level at the valence-band top, the formation energy came out at 2.45 eV or less at a charge of 0. A bound isn't a run's energy, but that of the next charge with a weakly bound carrier added.", "O₂ is taken as no richer than at 1000 K and 1 bar, and all else is at 0 K. With the Fermi level less than 3.49 eV above the valence-band top its energy is below zero, so it would form until it had pushed the Fermi level back.", "In such a compound of Nb, HSE06's gap may be too wide as well as too narrow, and the levels' depths err with it. The edges' error also passes into the formation energies of charged states, and of those with a shallow or localised carrier.", "The chemical potentials rest on energies at 0 K in r²SCAN, by our DFT code, of the elements, the host and any competing phases, each relaxed within its symmetry and searched for lower magnetic states in small cells. Those phases were picked from lists of known and predicted crystals by earlier calculations and learned potentials' estimates, so one may have been missed. Unmeasured cells that seem to be only the host with a little of the guest weren't counted."], "on HSE06": ["Our DFT code then relaxed the perfect cell and three of the defect's structures in HSE06, on the same lattice. The perfect cell's atoms moved by up to 0.06 Å, which gained 0.96 eV, and the defect's structures were given the same moves beforehand. The valence-band top and the gap of 5.13 eV are HSE06's by our DFT code for the crystal's own cell, whose atoms were relaxed likewise, but on a k-mesh and with its symmetry kept. That widened the gap by 0.10 eV.", "At each structure's end our DFT code searched for a lower electronic state, with the net spin free. The atoms were held in that search, so it can miss a state that is lower only once they have moved. For the states that count it found none more than 0.03 eV lower.", "With r²SCAN, VASP also relaxed the states that are stable or nearly so in a larger supercell, of 190 atoms whose images lie 13.7 Å apart, and corrected them likewise. That changed their energies by +0.05 eV at +2 and +0.04 eV at +1. HSE06 wasn't run in that cell, and its energies at those charges are given the same changes. Any other charge takes the change of the nearest one that was repeated without a trapped carrier. Where its own electron is spread and not trapped, that state takes the change of the one without it.", "As the Fermi level rises through the gap, the defect's charge goes from +2 to +1, then 0. (+2/+1) lies 4.60 eV above the valence-band top and 0.53 eV below the conduction-band bottom. (+1/0) isn't settled: at a charge of 0, a further electron may well be held like the one before it, but this method can't show by how much. It isn't known whether the defect can turn negative.", "Counting from the valence-band top, the study from r²SCAN's energies, in HSE06's gap of 5.03 eV on r²SCAN's structure, has (+2/+1) at 4.41 eV; (+1/0) not settled. That study's energy at a charge of +1 isn't plain r²SCAN's, whose self-interaction tends to spread a carrier. The trapped electron's energy is taken from its orbital, as calculated in the same structure without that carrier.", "At a charge of +2, it has 6 O at 2.04 to 2.18 Å, and one Li atom has moved 3.0 Å away from it. At a charge of +1, with one unpaired electron and 59% of the atoms' spin on one Nb, it has 6 O at 2.04 to 2.19 Å, and one Li atom has moved 3.1 Å away from it.", "The defect's own relaxation in HSE06 gained 0.02 eV at +2 and 0.05 eV at +1. With self-interaction taken out, the study in r²SCAN traps an electron 0.62 eV from the conduction-band bottom, at a charge of +1. Methods can differ by half an eV or more on such a carrier, even on one structure.", "At a charge of +1 the defect can capture a hole from the valence-band top, which frees 4.60 eV. The atoms then move, by 1.6 amu^½ Å in mass-weighted distance, and give 0.81 eV to phonons, so the emission peaks at 3.79 eV. Of that relaxation, 0.31 eV is the correction for the cell's size, mostly for the ions' polarisation beyond it. The motion and its forces are only those within the cell. By the forces that set off that motion, the phonons' mean energy is 84 meV, and so the Huang–Rhys factor is 9.6. That makes the band 0.62 eV wide at half its height in the cold, and 0.64 eV at 300 K. The two states' parabolas cross 4.4 eV up, which is the classical barrier to capture without light. Any error in HSE06's gap passes into these energies. Stiff modes rule the phonons' mean energy, so the Huang–Rhys factor is a lower bound. This hybrid's light, as it's calculated here, wasn't checked against measurement.", "In such a compound of Nb, HSE06's gap may be too wide as well as too narrow, and the levels' depths err with it."], "on DD-RSH-CAM": ["Our DFT code then relaxed the perfect cell and three of the defect's structures in DD-RSH-CAM, on the same lattice. The perfect cell's atoms moved by up to 0.08 Å, which gained 1.75 eV, and the defect's structures were given the same moves beforehand. The valence-band top and the gap of 6.19 eV are DD-RSH-CAM's by our DFT code for the crystal's own cell, whose atoms were relaxed likewise, but on a k-mesh and with its symmetry kept. That widened the gap by 0.16 eV. DD-RSH-CAM's share of exact exchange falls from 100% at short range to 20% at long range, which is the inverse of the crystal's electronic permittivity, and is half way between at 0.3 Å. Where a band edge is made of d levels whose shell isn't full, DD-RSH-CAM's gap can be far too wide: by 1 to 3 eV in the monoxides from MnO to NiO (Liu et al., 2020, J. Phys.: Condens. Matter 32, 015502). In our tests it is 0.7 eV too wide in TiO₂, whose shell is empty, and in LiCoO₂, whose cobalt has no moment, it is 6.5 eV where HSE06 gives 4.2.", "At each structure's end our DFT code searched for a lower electronic state, with the net spin free. The atoms were held in that search, so it can miss a state that is lower only once they have moved. For the states that count it found none more than 0.03 eV lower.", "With r²SCAN, VASP also relaxed the states that are stable or nearly so in a larger supercell, of 190 atoms whose images lie 13.7 Å apart, and corrected them likewise. That changed their energies by +0.05 eV at +2 and +0.04 eV at +1. DD-RSH-CAM wasn't run in that cell, and its energies at those charges are given the same changes. Any other charge takes the change of the nearest one that was repeated without a trapped carrier. Where its own electron is spread and not trapped, that state takes the change of the one without it.", "As the Fermi level rises through the gap, the defect's charge goes from +2 to +1, then 0. (+2/+1) lies 5.25 eV above the valence-band top and 0.94 eV below the conduction-band bottom. (+1/0) isn't settled: at a charge of 0, a further electron may well be held like the one before it, but this method can't show by how much. It isn't known whether the defect can turn negative.", "Counting from the valence-band top, the study from r²SCAN's energies, in HSE06's gap of 5.0 eV, has (+2/+1) at 4.41 eV; (+1/0) not settled. That puts (+2/+1) 0.62 eV below HSE06's conduction-band bottom. That study's energy at a charge of +1 isn't plain r²SCAN's, whose self-interaction tends to spread a carrier. The trapped electron's energy is taken from its orbital, as calculated in the same structure without that carrier.", "At a charge of +2, it has 6 O at 2.04 to 2.16 Å, and one Li atom has moved 3.0 Å away from it. At a charge of +1, with one unpaired electron and 69% of the atoms' spin on one Nb, it has 6 O at 2.05 to 2.18 Å, and one Li atom has moved 3.1 Å away from it.", "The defect's own relaxation in DD-RSH-CAM gained 0.06 eV at +2 and 0.13 eV at +1. With self-interaction taken out, the study in r²SCAN traps an electron 0.62 eV from the conduction-band bottom, at a charge of +1. Methods can differ by half an eV or more on such a carrier, even on one structure.", "At a charge of +1 the defect can capture a hole from the valence-band top, which frees 5.25 eV. The atoms then move, by 1.8 amu^½ Å in mass-weighted distance, and give 1.03 eV to phonons, so the emission peaks at 4.22 eV. Of that relaxation, 0.34 eV is the correction for the cell's size, mostly for the ions' polarisation beyond it. The motion and its forces are only those within the cell. By the forces that set off that motion, the phonons' mean energy is 88 meV, and so the Huang–Rhys factor is 12. That makes the band 0.71 eV wide at half its height in the cold, and 0.73 eV at 300 K. The two states' parabolas cross 4.3 eV up, which is the classical barrier to capture without light. Any error in DD-RSH-CAM's gap passes into these energies. Stiff modes rule the phonons' mean energy, so the Huang–Rhys factor is a lower bound. This hybrid's light, as it's calculated here, wasn't checked against measurement."]}, "run_times": ["HSE06 single point, with a search for lower states, in our DFT code, 2 runs (80 to 81 atoms): 294 to 359 s each on 8 vCPUs (AMD EPYC, Intel Xeon).", "HSE06 relaxation, with a search for lower states, in our DFT code, 4 runs (80 to 81 atoms): 281 to 1,024 s each on 8 vCPUs (AMD EPYC, Intel Xeon).", "HSE06 band edges of the host in our DFT code (10 atoms): 14 s on 16 vCPUs (AMD EPYC).", "HSE06 relaxation of the host's own cell in our DFT code (10 atoms): 31 s on 8 vCPUs (AMD EPYC).", "HSE06 band edges of the host in our DFT code (10 atoms): 104 s on 8 vCPUs (Intel Xeon).", "DD-RSH-CAM single point, with a search for lower states, in our DFT code, 2 runs (80 to 81 atoms): 182 to 384 s each on 8 vCPUs (AMD EPYC).", "DD-RSH-CAM relaxation, with a search for lower states, in our DFT code, 4 runs (80 to 81 atoms): 386 to 3,954 s each on 8 vCPUs (AMD EPYC, Intel Xeon).", "DD-RSH-CAM band edges of the host in our DFT code (10 atoms): 30 s on 16 vCPUs (AMD EPYC).", "DD-RSH-CAM relaxation of the host's own cell in our DFT code (10 atoms): 57 s on 8 vCPUs (AMD EPYC).", "DD-RSH-CAM band edges of the host in our DFT code (10 atoms): 84 s on 8 vCPUs (Intel Xeon).", "HSE06 single point of a reference in our DFT code (2 atoms): 24 s on 8 vCPUs (AMD EPYC).", "r²SCAN single point, with a search for lower states, in our DFT code, 3 runs (80 to 81 atoms): 29 to 62 s each on 8 vCPUs (AMD EPYC, Intel Xeon).", "r²SCAN single point of a reference in our DFT code (2 atoms): 4 s on 8 vCPUs (AMD EPYC)."]}